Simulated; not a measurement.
{"formula": "In2CrTeO8", "space_group": "Cmmm", "property": "infrared spectrum", "method": {"name": "r²SCAN, from the harmonic vibrations at Γ and the Born charges, with those charges from Berry phases, and with the electronic permittivity in HSE06", "program": "dft", "known_error": "In our tests of r²SCAN on 200 measured infrared and Raman lines of 41 crystals, half of the frequencies were within 1.6% and nine in ten within 7%, soft ones worst, but no intensity was compared with a measurement; none of those tests was on a magnet."}, "notes": ["In our tests HSE06's electronic permittivity was 5% below the measured one in MnO, and 7 to 25% below PBEsol+U's in four oxides.", "By symmetry, the optical modes are 5Ag + 3B1g + 4B2g + 3B3g, seen in Raman spectra alone; 6B1u + 6B2u + 5B3u, seen in infrared spectra alone; and Au, seen in neither.", "Only a few kinds of bond are examined in naming a mode's motion, so it may also stretch others.", "The magnetic order has less symmetry than the atoms, and the modes are averaged over its domains, so any splitting that it causes is left out.", "The lines are at their harmonic, transverse frequencies. Stability away from Γ wasn't calculated. Intensities are areas, averaged over directions and for a mole of the formula as it's written. A relative one has the largest as 100, and is null where symmetry forbids the line. Brackets give the direction of the field that is absorbed. Only the main shares of the kinetic energy are given.", "The values leave out spin–orbit coupling.", "The remaining notes are on the crystal's structure and ground state.", "r²SCAN can choose the wrong magnetic order, or give one to a crystal that really has none."], "caution": "The crystal's structure or ground state is in some doubt; see the notes after the results.", "values": {"infrared_active_lines": 17, "strongest_line_cm-1": 511, "its_intensity_km_per_mol": 3026, "total_intensity_km_per_mol": 11927, "highest_polar_longitudinal_frequency_cm-1": 836, "lines": [{"frequency_cm-1": 100, "symmetry": "B1g", "relative_intensity": null, "raman_active": true, "kinetic_energy": "O 100%"}, {"frequency_cm-1": 104, "symmetry": "B2g", "relative_intensity": null, "raman_active": true, "kinetic_energy": "In 89%"}, {"frequency_cm-1": 123, "symmetry": "B3g", "relative_intensity": null, "raman_active": true, "kinetic_energy": "In 98%"}, {"frequency_cm-1": 157, "symmetry": "B1u (∥ c)", "relative_intensity": 4, "raman_active": false, "kinetic_energy": "In 42%, Te 33%, Cr 20%"}, {"frequency_cm-1": 182, "symmetry": "B2u (∥ b)", "relative_intensity": 9, "raman_active": false, "kinetic_energy": "Te 41%, In 26%, O 19%"}, {"frequency_cm-1": 191, "symmetry": "B2u (∥ b)", "relative_intensity": 13, "raman_active": false, "kinetic_energy": "Cr 36%, O 36%, In 19%"}, {"frequency_cm-1": 227, "symmetry": "B3u (∥ a)", "relative_intensity": 22, "raman_active": false, "kinetic_energy": "In 48%, O 35%, Te 17%"}, {"frequency_cm-1": 233, "symmetry": "B2u (∥ b)", "relative_intensity": 1, "raman_active": false, "kinetic_energy": "O 93%"}, {"frequency_cm-1": 262, "symmetry": "B1g", "relative_intensity": null, "raman_active": true, "kinetic_energy": "O 100%"}, {"frequency_cm-1": 269, "symmetry": "Ag", "relative_intensity": null, "raman_active": true, "kinetic_energy": "In 97%"}, {"frequency_cm-1": 277, "symmetry": "B3u (∥ a)", "relative_intensity": 9, "raman_active": false, "kinetic_energy": "Te 40%, Cr 31%, O 29%"}, {"frequency_cm-1": 292, "symmetry": "B2u (∥ b)", "relative_intensity": 4, "raman_active": false, "kinetic_energy": "O 48%, Cr 30%"}, {"frequency_cm-1": 303, "symmetry": "B2g", "relative_intensity": null, "raman_active": true, "kinetic_energy": "O 93%"}, {"frequency_cm-1": 318, "symmetry": "Au", "relative_intensity": null, "raman_active": false, "kinetic_energy": "O 100%"}, {"frequency_cm-1": 320, "symmetry": "B1u (∥ c)", "relative_intensity": 71, "raman_active": false, "kinetic_energy": "Cr 49%, O 42%", "motion": "stretches Cr–O"}, {"frequency_cm-1": 388, "symmetry": "B1g", "relative_intensity": null, "raman_active": true, "kinetic_energy": "O 100%"}, {"frequency_cm-1": 392, "symmetry": "B1u (∥ c)", "relative_intensity": 50, "raman_active": false, "kinetic_energy": "O 51%, Te 32%"}, {"frequency_cm-1": 395, "symmetry": "B3g", "relative_intensity": null, "raman_active": true, "kinetic_energy": "O 98%", "motion": "stretches Cr–O"}, {"frequency_cm-1": 409, "symmetry": "B3u (∥ a)", "relative_intensity": 4, "raman_active": false, "kinetic_energy": "O 48%, Cr 32%"}, {"frequency_cm-1": 451, "symmetry": "B2u (∥ b)", "relative_intensity": 5, "raman_active": false, "kinetic_energy": "O 96%", "motion": "stretches Cr–O"}, {"frequency_cm-1": 458, "symmetry": "B2g", "relative_intensity": null, "raman_active": true, "kinetic_energy": "O 100%"}, {"frequency_cm-1": 511, "symmetry": "B3u (∥ a)", "relative_intensity": 100, "raman_active": false, "kinetic_energy": "O 73%, Cr 27%", "motion": "stretches Cr–O"}, {"frequency_cm-1": 526, "symmetry": "B1u (∥ c)", "relative_intensity": 6, "raman_active": false, "kinetic_energy": "O 91%"}, {"frequency_cm-1": 535, "symmetry": "Ag", "relative_intensity": null, "raman_active": true, "kinetic_energy": "O 99%", "motion": "stretches Cr–O"}, {"frequency_cm-1": 553, "symmetry": "B3g", "relative_intensity": null, "raman_active": true, "kinetic_energy": "O 100%", "motion": "stretches Te–O"}, {"frequency_cm-1": 566, "symmetry": "B2g", "relative_intensity": null, "raman_active": true, "kinetic_energy": "O 95%"}, {"frequency_cm-1": 591, "symmetry": "B1u (∥ c)", "relative_intensity": 0, "raman_active": false, "kinetic_energy": "O 91%"}, {"frequency_cm-1": 591, "symmetry": "B2u (∥ b)", "relative_intensity": 38, "raman_active": false, "kinetic_energy": "O 84%", "motion": "stretches Te–O"}, {"frequency_cm-1": 647, "symmetry": "Ag", "relative_intensity": null, "raman_active": true, "kinetic_energy": "O 100%", "motion": "stretches Te–O"}, {"frequency_cm-1": 674, "symmetry": "B3u (∥ a)", "relative_intensity": 55, "raman_active": false, "kinetic_energy": "O 92%", "motion": "stretches Te–O"}, {"frequency_cm-1": 687, "symmetry": "B1u (∥ c)", "relative_intensity": 3, "raman_active": false, "kinetic_energy": "O 96%", "motion": "stretches Te–O"}, {"frequency_cm-1": 716, "symmetry": "Ag", "relative_intensity": null, "raman_active": true, "kinetic_energy": "O 99%", "motion": "stretches Cr–O"}, {"frequency_cm-1": 777, "symmetry": "Ag", "relative_intensity": null, "raman_active": true, "kinetic_energy": "O 100%", "motion": "stretches Te–O"}]}, "structure": {"cell": {"a": 6.569, "b": 6.861, "c": 6.245}, "sites": [["In", "4k", 0, 0, 0.2448], ["Cr", "2b", 0.5, 0, 0], ["Te", "2c", 0.5, 0, 0.5], ["O", "4g", 0.2216, 0, 0], ["O", "4h", 0.2103, 0, 0.5], ["O", "8n", 0, 0.3207, 0.2566]], "relaxed_in": "r²SCAN", "starting_structure": "a calculated one from the Alexandria database"}, "ground_state": {"method": "r²SCAN", "program": "dft", "energy_above_hull_meV_per_atom": 92, "magnetic_order": "antiferromagnetic"}, "notes_on_the_results": {"notes": ["The Born charges, as means over directions and each element's atoms, are 3.94 for In, 4.71 for Cr, 5.29 for Te and −2.24 for O. A line's dipole needn't follow from the mean Born charges, since their principal values run from 2.59 to 6.14 for Cr, from 3.55 to 7.04 for Te and from −4.95 to −1.13 for O.", "The remaining notes are on the crystal's structure and ground state.", "Without a U, the gap in r²SCAN of a compound with moments on an open d shell can be several times too narrow."]}, "run_times": {"this_property": ["r²SCAN finite-difference Γ-point phonons with their ground state (24 atoms, 128 k-points, spin-polarised): 9.6 min on 16 vCPUs (AMD EPYC).", "r²SCAN single point with Berry-phase polarisation, 22 runs (24 atoms, 200 k-points, spin-polarised): 17 to 94 s each on 16 vCPUs (AMD EPYC), summing to 25 min.", "HSE06 single point (24 atoms, 36 k-points, spin-polarised): 75 s on 16 vCPUs (Intel Xeon).", "HSE06 DFPT permittivity and Born charges with their ground state (24 atoms, 36 k-points, further k-points of its own for the field's response, spin-polarised): 7.2 min on 32 vCPUs (AMD EPYC).", "Together these used 13 vCPU-hours."]}}